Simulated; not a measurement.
{"formula": "La5Rh2", "space_group": "C2/c", "property": "electric field gradients and quadrupole couplings", "method": {"name": "r²SCAN", "program": "dft", "known_error": "In our tests on 74 crystals, 83 quadrupole couplings of various elements lay typically 10% from the measured ones, and within 25% four times in five, though small ones can be far off."}, "notes": ["The gradients are for atoms at rest. Vzz is the tensor's principal value of largest size. A coupling is the size of eQVzz/h, for the isotope's tabulated quadrupole moment Q (Stone, IAEA, INDC(NDS)-0833, 2021). A site's number counts its element's sites in the structure's order."], "caution": "Some of these results are doubtful; see the notes after them.", "structure": {"cell": {"a": 17.332, "b": 6.748, "c": 7.333, "beta": 95.88}, "sites": [["La", "4e", 0, 0.0745, 0.25], ["La", "8f", 0.0934, 0.3961, 0.9125], ["La", "8f", 0.2142, 0.0664, 0.3283], ["Rh", "8f", 0.1101, 0.2036, 0.5864]], "relaxed_in": "r²SCAN", "starting_structure": "a calculated one from the Alexandria database"}, "values": {"sites": {"La1": {"Vzz_1e21_V_per_m2": -6.35, "asymmetry": 0.13, "Vzz_axis": "at 90° to its shortest bond (to Rh)", "isotope": "139La", "quadrupole_coupling_size_MHz": 31.6, "highest_NQR_line_MHz": 6.77}, "La2": {"Vzz_1e21_V_per_m2": -4.66, "asymmetry": 0.46, "Vzz_axis": "towards a neighbouring Rh", "isotope": "139La", "quadrupole_coupling_size_MHz": 23.2, "highest_NQR_line_MHz": 4.87}, "La3": {"Vzz_1e21_V_per_m2": -6.26, "asymmetry": 0.37, "Vzz_axis": "at 72° to its shortest bond (to Rh)", "isotope": "139La", "quadrupole_coupling_size_MHz": 31.2, "highest_NQR_line_MHz": 6.59}, "Rh": {"Vzz_1e21_V_per_m2": 10.2, "asymmetry": 0.87}}}, "ground_state": {"method": "r²SCAN", "program": "dft", "energy_above_hull_meV_per_atom": 8, "magnetic_order": "none"}, "notes_on_the_results": {"notes": ["At Rh, a coarser mesh of k-points may change the gradient by up to a quarter, or by 0.04 × 10²¹ V/m² where it is small.", "Where the asymmetry is near 1, Vzz's sign and axis say little.", "The remaining notes are on the crystal's structure and ground state.", "No moments are counted, by the atomic spheres and the net moment, but the run that gives the ground state's energy is spin-polarised, which the real crystal may not be. Its spin density's absolute value adds up to 0.14 μB per atom. Other results here may be for a state without spin."]}, "run_times": {"this_property": ["r²SCAN single point with electric field gradients, 2 runs (14 atoms): 19 s (240 k-points) and 34 s (480 k-points) on 16 vCPUs (AMD EPYC)."]}}